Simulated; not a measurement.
{"formula": "BaCuAl", "space_group": "P2_13", "property": "electric field gradients and quadrupole couplings", "method": {"name": "r²SCAN", "program": "dft", "known_error": "In our tests on 74 crystals, 83 quadrupole couplings of various elements lay typically 10% from the measured ones, and within 25% four times in five, though small ones can be far off."}, "notes": ["The gradients are for atoms at rest. Vzz is the tensor's principal value of largest size. A coupling is the size of eQVzz/h, for the isotope's tabulated quadrupole moment Q (Stone, IAEA, INDC(NDS)-0833, 2021)."], "caution": "Some of these results are doubtful; see the notes after them.", "structure": {"cell": {"a": 6.838}, "sites": [["Ba", "4a", 0.1011, 0.1011, 0.1011], ["Cu", "4a", 0.8405, 0.8405, 0.8405], ["Al", "4a", 0.4014, 0.4014, 0.4014]], "relaxed_in": "r²SCAN", "starting_structure": "a calculated one from the Alexandria database"}, "values": {"sites": {"Ba": {"Vzz_1e21_V_per_m2": -4.44, "asymmetry": 0.0, "isotope": "137Ba", "quadrupole_coupling_size_MHz": 25.3, "highest_NQR_line_MHz": 12.7}, "Cu": {"Vzz_1e21_V_per_m2": 6.6, "asymmetry": 0.0, "Vzz_axis": "along ⟨111⟩", "isotope": "63Cu", "quadrupole_coupling_size_MHz": 35.1, "highest_NQR_line_MHz": 17.5}, "Al": {"Vzz_1e21_V_per_m2": 3.27, "asymmetry": 0.0, "isotope": "27Al", "quadrupole_coupling_size_MHz": 11.6, "highest_NQR_line_MHz": 3.48}}}, "ground_state": {"method": "r²SCAN", "program": "dft", "energy_above_hull_meV_per_atom": 36, "magnetic_order": "none"}, "notes_on_the_results": {"notes": ["Among the atoms of Cu, Vzz lies along 4 different directions.", "By Löwdin's projections, Cu's d orbitals hold 9.73 electrons, and dxy + dx²−y² − (dxz + dyz)/2 − dz² is −0.07, with z along the axis of Vzz. These counts move charge from anions to cations, so they compare only between sites with like neighbours, and to about 0.03 electron. A positive imbalance makes Vzz more positive, but uneven p orbitals, which aren't counted, often outweigh it.", "At Ba and Al, a coarser mesh of k-points may change the gradient by up to a quarter, or by 0.04 × 10²¹ V/m² where it is small."]}, "run_times": {"this_property": ["r²SCAN single point with electric field gradients (12 atoms, 686 k-points): 15 s on 16 vCPUs (AMD EPYC).", "r²SCAN single point with electric field gradients (12 atoms, 250 k-points): 25 s on 4 vCPUs (AMD EPYC).", "r²SCAN single point (12 atoms, 250 k-points): 32 s on 4 vCPUs (AMD EPYC).", "Together these used 7.8 vCPU-minutes."]}}